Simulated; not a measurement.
{"material": "A free film of anatase (I4₁/amd) TiO2 with (110) faces, 12 layers of cations thick, at its crystal's own lattice, with 1 × (H2O taken up) on each face of the cell", "series": ["A free film of anatase (I4₁/amd) TiO2 with (110) faces, 12 layers of cations thick, at its crystal's own lattice, with both faces ended alike. What changes is the ending.", "A free film of anatase (I4₁/amd) TiO2 with (110) faces, 12 layers of cations thick, at its crystal's own lattice, with n × (H2O taken up) on each face of the cell. What changes is the number n."], "method": "Plane-wave PAW DFT in VASP 6.6.1, with static nuclei and a 600 eV cutoff, on a neutral periodic film of Ti12O26H4 with 14 Å of vacuum and a dipole correction. It was cut from the crystal's r²SCAN+rVV10 structure (indexed on a cell of 3.775, 3.775 and 9.530 Å at 90.0°, 90.0° and 90.0°), with a face of 5.338 × 5.462 Å at 60.7°. Energies are on a 3×3 k-mesh. Levels are on a 2×2 one with Γ, which can miss a band's edge, and so are HSE06's energies, as differences from r²SCAN+rVV10's. One-shot HSE06 is HSE06's energy and levels on r²SCAN+rVV10's orbitals, without self-consistency. There is no vibrational energy, substrate or electrode. The learned potential PET-MAD, with an electrostatic term of ours, relaxed 453 arrangements of a face on 1 cut of the crystal, with the inside held, and then 39 whole films. With its steps, r²SCAN+rVV10 relaxed 3 structures, and this is the lowest that keeps the phase. The others ended +0.02 and +0.04 eV from it. No larger cell was searched, and no other phase unless the film fell into it. Every atom was free, with no symmetry. The other functionals' values are single points on that structure and on its crystal's. By our own marks, a film keeps its phase if at most a twentieth of its middle layers' bonds break, as few are new, and as vectors they lie within 0.35 Å of the crystal's on average. A bond that moves by over 1.2 Å counts as broken.", "known_errors": ["r²SCAN+rVV10's adsorption energies of water, with no vibrations, against 10 heats measured on oxides' powders: 39% off on average (our mark is 25%), and 10 are too large in size; the changes between them are 59% off (mark 50%), and 26 of 33 go the right way. This missed our marks.", "r²SCAN+rVV10's adsorption energies of water and ammonia, with no vibrations, against 6 from thermal desorption off single faces of TiO2 and MgO: 24% off on average (our mark is 25%), and 5 are too large in size; the changes between them are 40% off (mark 50%), and 6 of 6 go the right way. This met our marks.", "r²SCAN+rVV10's surface energies with water, against 7 measured on powders: 62% off on average (our mark is 25%), and 0 are too large in size; the changes between them are 92% off (mark 50%), and 13 of 17 go the right way. This missed our marks.", "The crystals' ionisation energies in HSE06, one-shot or self-consistent, against 9 from photoemission on oxides and GaN: 7% off on average (our mark is 10%), and 3 are too large in size; the changes between them are 71% off (mark 50%), and 24 of 27 go the right way. This missed our marks.", "A search with twice the effort, from another seed, found a lower form, by over 0.02 J/m², in 3 of 34 films with an ending or moved ions that keep their phase. The largest gain was 0.09 J/m², or 8% of their mean surface energy.", "The records give the forms so found, but a film with no such start may have missed as much.", "With hydrogen on the faces, the levels depend on which of several nearly tied arrangements is lowest. In 33 of our first 94 watered films with several forms, those within 0.1 eV of each other differed by over 0.5 eV in the vacuum's step, and by up to 1.9 eV, or 30% of an ionisation energy.", "In PBEsol, Quantum ESPRESSO's energies for each area differ from VASP's by 1.1% on average, in 82 of our bare films.", "On average over the 83 of our bare TiO2 films that had both, one-shot HSE06 differs from self-consistent HSE06 by 1.2% in the energy for each area, -0.04 eV (-0.4%) in the ionisation energy and +0.40 eV (+10.1%) in the gap.", "All these functionals put the anatase, brookite and α-PbO₂-type crystals under rutile, but calorimetry has the first two 27 and 7 meV per cation over it (Ranade et al., 2002), so comparisons of TiO2's phases are biased against rutile."], "thickness_at_the_crystal's_density_nm": 1.6, "r²SCAN+rVV10_phase": "Of the 36 bonds that its middle has as cut, it has broken 0, and it has made 0 new. As vectors they lie 0.04 Å from the crystal's. The coordination there is 6.0. So it keeps its phase.", "energies": {"about": "The film's energy over that of its crystal and the gases, for the area of its two faces, so it's their mean. The cell takes up 2 H2O, as free molecules at 0 K.", "surface_energy_J_per_m2": {"r²SCAN+rVV10": 0.486, "r²SCAN": 0.372, "PBEsol": 0.281, "LDA": 0.268, "one-shot HSE06": 0.327, "HSE06": 0.331, "spread_as_percent_of_the_main_value": 45}, "the_compound's_usual_phase": "rutile (P4₂/mnm)", "the_film's_energy_over_that_phase's_crystal_and_the_gases_meV_per_cation": {"r²SCAN+rVV10": 124.2, "r²SCAN": 56.0, "PBEsol": 11.0, "LDA": 35.1, "one-shot HSE06": -4.0, "HSE06": -4.1}, "its_own_crystal's_part_of_that_meV_per_cation": {"r²SCAN+rVV10": -4.3, "r²SCAN": -42.5, "PBEsol": -63.4, "LDA": -35.8, "one-shot HSE06": -90.5, "HSE06": -91.7}, "coverage": "3.93 × (H2O taken up) per nm²", "energy_of_the_change_from_the_bare_film_eV": {"for": "each (H2O taken up)", "r²SCAN+rVV10": -1.637, "r²SCAN": -1.516, "PBEsol": -1.447, "LDA": -1.831, "one-shot HSE06": -1.412, "HSE06": -1.426, "methods_agree_on_the_sign": "yes"}}, "r²SCAN+rVV10_stress": {"about": "The film's stress beyond its crystal's, as the mean of its two faces. It's positive where a face would shrink, and x is along the cell's first axis.", "surface_stress_N_per_m": {"xx": -0.97, "yy": -0.43, "xy": 1.12}}, "levels_eV": {"the_top's_vacuum_over_the_bottom's": {"r²SCAN+rVV10": 0.0, "r²SCAN": 0.0, "PBEsol": 0.0, "LDA": 0.0, "HSE06": 0.0}, "about_the_edges": "Against the vacuum beside each face. The film's own edges are its last filled and first empty levels, wherever in the film they lie. The crystal's edges are those of the bulk, placed by the mean potential at the middle layers' cations, so they leave out surface states and confinement.", "the_film's_own_edges": {"r²SCAN+rVV10": {"top": {"ionisation_energy": 7.76, "electron_affinity": 5.03}, "bottom": {"ionisation_energy": 7.76, "electron_affinity": 5.03}, "gap": 2.73}, "one-shot HSE06": {"top": {"ionisation_energy": 8.48, "electron_affinity": 4.2}, "bottom": {"ionisation_energy": 8.49, "electron_affinity": 4.21}, "gap": 4.28}, "HSE06": {"top": {"ionisation_energy": 8.59, "electron_affinity": 4.7}, "bottom": {"ionisation_energy": 8.59, "electron_affinity": 4.7}, "gap": 3.89}}, "the_crystal's_edges": {"r²SCAN+rVV10": {"top": {"ionisation_energy": 7.86, "electron_affinity": 5.33}, "bottom": {"ionisation_energy": 7.86, "electron_affinity": 5.33}, "gap": 2.53}, "one-shot HSE06": {"top": {"ionisation_energy": 8.56, "electron_affinity": 4.5}, "bottom": {"ionisation_energy": 8.57, "electron_affinity": 4.5}, "gap": 4.06}, "HSE06": {"top": {"ionisation_energy": 8.69, "electron_affinity": 5.02}, "bottom": {"ionisation_energy": 8.69, "electron_affinity": 5.02}, "gap": 3.68}}, "change_in_the_crystal's_ionisation_energy_from_the_bare_film_as_the_faces'_mean": {"r²SCAN+rVV10": 0.58, "one-shot HSE06": 0.57, "HSE06": 0.67, "methods_agree_on_the_sign": "yes"}}, "r²SCAN+rVV10_structure": {"about": "Coordinations are Hoppe's effective ones, with their weighted bond lengths. An anion's charge is Bader's, with its hydrogens'. A face's anions are those down to 1.2 Å under its outer layer of cations.", "space_group_within_0.05_A": "Pc", "its_cut_leaves_two_like_faces": true, "the_crystal": {"coordination": 6.0, "bond_A": 1.945, "bader_charge_e": 2.36, "anions": ["4 O on 3 cations at 1.95 Å, -1.18 e"]}, "layers_of_cations_from_the_top": {"coordination": [4.7, 5.8, 6.0, 5.9, 6.0, 6.0, 6.0, 6.0, 5.9, 6.0, 5.8, 4.7], "bond_A": [1.873, 1.944, 1.942, 1.946, 1.944, 1.945, 1.945, 1.944, 1.946, 1.942, 1.944, 1.873], "bader_charge_e": [2.31, 2.33, 2.36, 2.35, 2.36, 2.36, 2.36, 2.36, 2.35, 2.36, 2.33, 2.31]}, "spacings_between_them_A": [1.197, 1.404, 1.284, 1.374, 1.3, 1.367, 1.3, 1.373, 1.285, 1.404, 1.197], "their_changes_from_the_crystal's_percent": [-10.3, 5.2, -3.8, 2.9, -2.6, 2.4, -2.6, 2.9, -3.7, 5.2, -10.3], "each_face's_anions_and_any_foreign_ones_inside": {"top": ["1 O on 2 cations at 1.85 Å, -1.11 e", "2 O on 3 cations at 1.94 Å, -1.19 e", "1 OH on 1 cation at 1.82 Å, -0.53 e", "1 OH on 2 cations at 2.00 Å, -0.61 e"], "bottom": ["1 O on 2 cations at 1.85 Å, -1.11 e", "2 O on 3 cations at 1.94 Å, -1.19 e", "1 OH on 1 cation at 1.82 Å, -0.53 e", "1 OH on 2 cations at 2.00 Å, -0.61 e"]}, "cell_A": [[5.338, 0.0, 0.0], [2.669, 4.765, 0.0], [0.0, 0.0, 33.0]], "fractional_positions": {"H": "0.8937 0.6783 0.7873; 0.5732 0.9900 0.7184; 0.0734 0.4900 0.2815; 0.3921 0.1782 0.2127", "O": "0.9745 0.4980 0.7742; 0.7849 0.9103 0.7192; 0.2325 0.0868 0.7175; 0.2353 0.5802 0.6859; 0.7790 0.4191 0.6845; 0.7122 0.0847 0.6406; 0.2858 0.9107 0.6392; 0.2879 0.4149 0.6022; 0.7170 0.5789 0.6021; 0.7939 0.9123 0.5603; 0.2157 0.0821 0.5597; 0.7914 0.4133 0.5208; 0.2134 0.5807 0.5206; 0.7134 0.0808 0.4793; 0.2915 0.9133 0.4791; 0.7158 0.5821 0.4403; 0.2939 0.4123 0.4397; 0.2170 0.0789 0.3979; 0.7878 0.9148 0.3978; 0.7859 0.4106 0.3608; 0.2123 0.5847 0.3593; 0.2789 0.9190 0.3154; 0.7352 0.0802 0.3141; 0.7326 0.5868 0.2825; 0.2851 0.4103 0.2807; 0.4731 0.9979 0.2258", "Ti": "0.0182 0.4771 0.7195; 0.0153 0.9988 0.6832; 0.5036 0.4944 0.6406; 0.5060 0.9964 0.6017; 0.0036 0.4959 0.5601; 0.0043 0.9964 0.5207; 0.5044 0.4964 0.4793; 0.5035 0.9959 0.4399; 0.0061 0.4963 0.3983; 0.0035 0.9943 0.3593; 0.5155 0.4987 0.3168; 0.5179 0.9771 0.2805"}}, "run_times": ["a crystal's r²SCAN+rVV10 relaxation in VASP, with steps from PET-MAD, 2 runs (6 atoms): 218 to 370 s each on 8 vCPUs (AMD EPYC, Intel Xeon).", "a search of the faces with the learned potential PET-MAD, 5 runs (36 to 42 atoms): 184 to 347 s each on 16 vCPUs (AMD EPYC).", "a film's r²SCAN+rVV10 relaxation in VASP, with steps from PET-MAD, 4 runs (36 to 42 atoms): 700 to 1,499 s each on 16 vCPUs (AMD EPYC, Intel Xeon).", "relaxations with the learned potential PET-MAD (42 atoms): 26 s on 8 vCPUs (Intel Xeon).", "a film's single points in VASP, in r²SCAN+rVV10, r²SCAN, PBEsol and the LDA, with Bader's charges by critic2, 2 runs (36 to 42 atoms): 1,079 to 1,160 s each on 16 vCPUs (AMD EPYC).", "a film's one-shot HSE06 single point in VASP, after one in r²SCAN+rVV10, 2 runs (36 to 42 atoms): 497 to 557 s each on 16 vCPUs (AMD EPYC, Intel Xeon).", "a film's HSE06 single point in VASP, after one in r²SCAN+rVV10, 2 runs (36 to 42 atoms): 3,064 to 4,170 s each on 32 vCPUs (AMD EPYC, Intel Xeon).", "a crystal's single points in VASP, in r²SCAN+rVV10, r²SCAN, PBEsol and the LDA, with Bader's charges by critic2, 3 runs (6 atoms): 147 to 302 s each on 8 vCPUs (AMD EPYC).", "a crystal's one-shot HSE06 single point in VASP, after one in r²SCAN+rVV10, 3 runs (6 atoms): 56 to 351 s each on 8 vCPUs (AMD EPYC).", "a crystal's HSE06 single point in VASP, after one in r²SCAN+rVV10 (6 atoms): 639 s on 8 vCPUs (AMD EPYC).", "a crystal's HSE06 single point in VASP, after one in r²SCAN+rVV10 (6 atoms): 1,172 s on 16 vCPUs (AMD EPYC).", "a crystal's HSE06 single point in VASP, after one in r²SCAN+rVV10 (6 atoms): 2,179 s on 32 vCPUs (AMD EPYC).", "a molecule's r²SCAN+rVV10 relaxation in VASP, and its single points in the other functionals (3 atoms): 457 s on 16 vCPUs (AMD EPYC)."]}